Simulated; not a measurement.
{"formula": "K2Mn(SO4)2·2H2O", "space_group": "P-1", "property": "relaxed structure and ground state", "method": {"name": "AM05", "program": "VASP 6.6.1", "in_general": "The crystal is relaxed with density functional theory in VASP, a plane-wave PAW code, using AM05, a GGA functional, with spin. DFT starts from a learned potential's guess (PET-MAD or PET-OMat) where that lies near the starting structure, and from the starting structure too where the guess goes far. A few collinear magnetic orders are tried wherever a moment survives, and the relaxation keeps the starting symmetry unless such an order lowers it. All this is at 0 K, for perfectly ordered crystals, without zero-point energy, spin–orbit coupling, a Hubbard U or long-range dispersion forces. VASP gives the energies, forces and stresses, and our own optimiser moves the atoms and the cell, with the stress corrected for the finite cutoff."}, "values": {"volume_Å3_per_atom": 12.29, "density_g_per_cm3": 2.57, "band_gap_eV": 2.51, "least_direct_gap_eV": 2.51, "magnetic_order": "antiferromagnetic", "net_spin_moment_μB_per_formula_unit": 0.0, "largest_atomic_spin_moment_μB": 4.16}, "structure": {"cell": {"a": 6.595, "b": 7.555, "c": 10.773, "alpha": 72.25, "beta": 73.78, "gamma": 68.47}, "sites": [["K", "2i", 0.202, 0.2459, 0.103], ["K", "2i", 0.27, 0.7362, 0.4302], ["Mn", "2i", 0.2463, 0.0357, 0.7495], ["H", "2i", 0.1586, 0.4262, 0.7118], ["H", "2i", 0.262, 0.6752, 0.8683], ["H", "2i", 0.382, 0.6843, 0.714], ["H", "2i", 0.3629, 0.3263, 0.7933], ["S", "2i", 0.2661, 0.7807, 0.0734], ["S", "2i", 0.2613, 0.2298, 0.4119], ["O", "2i", 0.0624, 0.3625, 0.3571], ["O", "2i", 0.1115, 0.8721, 0.1845], ["O", "2i", 0.1697, 0.6575, 0.0384], ["O", "2i", 0.1879, 0.1196, 0.5485], ["O", "2i", 0.2431, 0.7418, 0.775], ["O", "2i", 0.2899, 0.3112, 0.7286], ["O", "2i", 0.3052, 0.9407, 0.9554], ["O", "2i", 0.3901, 0.0849, 0.3263], ["O", "2i", 0.406, 0.3392, 0.4153], ["O", "2i", 0.481, 0.6621, 0.1159]], "relaxed_in": "AM05", "starting_structure": "a measured one from the Crystallography Open Database", "before_relaxation": {"space_group": "P-1", "cell": {"a": 6.574, "b": 7.332, "c": 10.7, "alpha": 72.89, "beta": 73.91, "gamma": 69.77}, "sites": [["K", "2i", 0.2094, 0.2512, 0.0997], ["K", "2i", 0.265, 0.734, 0.4267], ["Mn", "2i", 0.2475, 0.0274, 0.7495], ["H", "2i", 0.181, 0.409, 0.7205], ["H", "2i", 0.271, 0.668, 0.841], ["H", "2i", 0.335, 0.685, 0.718], ["H", "2i", 0.337, 0.327, 0.7836], ["S", "2i", 0.254, 0.7761, 0.0755], ["S", "2i", 0.2665, 0.2269, 0.4162], ["O", "2i", 0.0743, 0.3671, 0.363], ["O", "2i", 0.1087, 0.8808, 0.1824], ["O", "2i", 0.1417, 0.6583, 0.0441], ["O", "2i", 0.1894, 0.1053, 0.5476], ["O", "2i", 0.238, 0.7229, 0.7717], ["O", "2i", 0.2877, 0.3141, 0.7306], ["O", "2i", 0.3091, 0.9291, 0.9554], ["O", "2i", 0.3931, 0.089, 0.3244], ["O", "2i", 0.412, 0.3316, 0.4296], ["O", "2i", 0.4595, 0.6484, 0.1208]]}}, "measured": ["Measured at an unlisted temperature: a = 6.574 Å, b = 7.332 Å, c = 10.700 Å, α = 72.89°, β = 73.91° and γ = 69.77° (Zeitschrift für Kristallographie 217, 242, 2002; COD 8103745). The relaxed volume is 3.0% larger. In the measured cell, the relaxed fractional coordinates put every atom but H within 0.19 Å of its measured place, and every H within 0.30 Å. A measured place of H is often rough, above all where it was found with X-rays, which hardly see H and put it too near the atom that it is bonded to."], "notes_on_the_results": {"notes": ["Relaxed K₂Mn(SO₄)₂·2H₂O: space group P-1, 38 atoms in the primitive cell, 12.29 Å³ per atom, 2.57 g/cm³", "Neighbours: K1 has 9 O at 2.75 to 3.00 Å. K2 has 9 O (7 at 2.78 to 2.88 and 2 at 3.32 to 3.42 Å) [2 more O at 3.68 to 3.78 Å]. Mn has 6 O at 2.14 to 2.24 Å [MnO₆ octahedron, angles 84 to 96°]. H1 has 1 O at 0.99 Å, and faces 1 O at 1.84 Å (O–H···O 168°). H2, H3 and H4 have 1 O at 1.00 Å, and face 1 O at 1.64 to 1.74 Å (O–H···O 150 to 171°). S1 and S2 have 4 O at 1.48 to 1.51 Å. O1, O3 and O9 have 1 S at 1.48 to 1.49 Å and 2 K at 2.82 to 2.99 Å. O2, O7 and O8 have 1 S at 1.50 to 1.51 Å, 1 Mn at 2.17 to 2.24 Å (S–O–Mn 132 to 135°) and 2 K at 2.75 to 3.00 Å. O4 has 1 S at 1.50 Å, 1 Mn at 2.17 Å (S–O–Mn 142°) and 2 K at 2.78 and 3.32 Å. O5 and O6 have 2 H at 0.99 to 1.00 Å (108 to 110° apart), 1 Mn at 2.14 to 2.16 Å and 1 K at 2.84 to 2.88 Å. O10 has 1 S at 1.48 Å and 1 K at 2.78 Å. The shortest K–S distance is 3.39 Å, K–Mn 3.93 Å and K–K 3.94 Å.", "DFT ends in this structure both from the starting structure and from a learned potential's guess.", "Elemental S couldn't be calculated in AM05, so there is no formation energy.", "Elemental O couldn't be calculated in AM05, so there is no formation energy.", "Magnetism: antiferromagnetic, with no net moment. Spins are opposed in all of the Mn–Mn pairs at 5.45 Å and in all at 5.55 Å. The spins form alternating (001) layers, 5.0 Å apart. The moments within atomic spheres, whose radii are about 0.4 of each atom's shortest bond and so grow with it, are Mn ±4.16 μB.", "This is the lowest state found from ten collinear starts. On the structure relaxed from parallel spins, rougher runs with fewer k-points give the states these energies in meV per Mn, by the share of Mn–Mn pairs that are opposed: this order (all at 5.45 Å, all at 5.55 Å, none at 6.59 Å and none at 7.55 Å), −5.3; none at 5.45 Å, all at 5.55 Å, none at 6.59 Å and none at 7.55 Å, −4.8; all at 5.45 Å, none at 5.55 Å, none at 6.59 Å and none at 7.55 Å, −4.8; all at 5.45 Å, all at 5.55 Å, none at 6.59 Å and all at 7.55 Å, −3.4; parallel, 0. With the full k-points, and relaxed only where that promised a gain, this state lies 5.2 meV per Mn below parallel spins. Relaxing this order promised next to no gain, so its structure is the one to which the parallel start relaxed. The list leaves out further states, from −3.4 up.", "Band gap (AM05): 2.51 eV, direct, at the zone-boundary point k = (0.5, 0.5, 0). The conduction bands are as low at the zone-boundary point k = (0.5, 0.5, 0.5), to within 0.01 eV. Here k is in the reciprocal axes of the conventional cell."]}, "run_times": {"this_calculation": ["The learned potential PET-OMat, first guess at the structure, which DFT may not use (38 atoms): 15 s on 4 vCPUs (Intel Xeon).", "VASP, AM05 single point, 19 runs (spin-polarised): from 95 s (38 atoms, 12 k-points, light settings) to 12 min (38 atoms, 48 k-points) on 32 vCPUs, summing to 2.2 h.", "The learned potential PET-OMat, finite-difference Hessian to precondition DFT's relaxation, 2 runs (38 atoms): 19 to 20 s each on 4 vCPUs (AMD EPYC).", "VASP, AM05 relaxation, 2 runs (38 atoms, 12 k-points, spin-polarised): 12 min (6 steps) and 2.1 h (25 steps) on 32 vCPUs (AMD EPYC).", "VASP, AM05 single point with band energies (38 atoms, 48 k-points, bands at 162 k-points, spin-polarised): 32 min on 32 vCPUs (AMD EPYC).", "Together these used 161 vCPU-hours."]}}